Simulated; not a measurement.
{"formula": "Cs2AgHg2Br8", "space_group": "C2/m", "property": "electric field gradients and quadrupole couplings", "method": {"name": "r²SCAN+rVV10", "program": "dft", "known_error": "These runs use's own PAW data, which differ from the ground state's."}, "notes": ["The gradients are for atoms at rest. Vzz is the tensor's principal value of largest size. A coupling is the size of eQVzz/h, for the isotope's tabulated quadrupole moment Q (Stone, IAEA, INDC(NDS)-0833, 2021). A site's number counts its element's sites in the structure's order.", "Spin–orbit coupling is left out, which can move the gradients at and beside Hg. In our tests it moved some heavy elements' by next to nothing, and Bi's in Bi₂Se₃ by over half.", "We haven't compared a gradient at Hg with measurement, so the known error doesn't cover it.", "The remaining notes are on the crystal's structure and ground state.", "By the formula's charges, there are holes on its Ag, its Hg or its anions, which r²SCAN+rVV10 may spread too far. So the real crystal may have moments or a gap, as most other salts with such holes do in our calculations."], "values": {"sites": {"Cs": {"Vzz_1e21_V_per_m2": -4.24, "asymmetry": 0.48, "isotope": "133Cs", "quadrupole_coupling_size_MHz": 0.351, "highest_NQR_line_MHz": 0.074}, "Ag": {"Vzz_1e21_V_per_m2": 4.74, "asymmetry": 0.12}, "Hg": {"Vzz_1e21_V_per_m2": -47.6, "asymmetry": 0.21, "Vzz_axis": "towards a neighbouring Br", "isotope": "201Hg", "quadrupole_coupling_size_MHz": 445, "highest_NQR_line_MHz": 224}, "Br1": {"Vzz_1e21_V_per_m2": 46.7, "asymmetry": 0.04, "isotope": "79Br", "quadrupole_coupling_size_MHz": 349, "highest_NQR_line_MHz": 174}, "Br2": {"Vzz_1e21_V_per_m2": 47.4, "asymmetry": 0.11, "isotope": "79Br", "quadrupole_coupling_size_MHz": 354, "highest_NQR_line_MHz": 177}, "Br3": {"Vzz_1e21_V_per_m2": 29.0, "asymmetry": 0.42, "isotope": "79Br", "quadrupole_coupling_size_MHz": 216, "highest_NQR_line_MHz": 111}}}, "structure": {"cell": {"a": 12.418, "b": 7.184, "c": 10.275, "beta": 109.13}, "sites": [["Cs", "4i", 0.4006, 0, 0.1789], ["Ag", "2a", 0, 0, 0], ["Hg", "4i", 0.1355, 0, 0.3885], ["Br", "4i", 0.0758, 0, 0.6988], ["Br", "4i", 0.3437, 0, 0.5071], ["Br", "8j", 0.1407, 0.251, 0.1406]], "relaxed_in": "r²SCAN+rVV10", "starting_structure": "a calculated one, made by putting other elements into a structure from the Materials Project or the Crystallography Open Database and relaxing it with the learned potential PET-OMat"}, "ground_state": {"method": "r²SCAN+rVV10", "program": "dft", "energy_above_hull_meV_per_atom": 20, "magnetic_order": "none", "kind_of_order_is_decided_in_this_method": false}, "notes_on_the_results": {"notes": ["At Cs, Ag, Br1, Br2 and Br3, a coarser mesh of k-points may change the gradient by up to a quarter, or by 0.04 × 10²¹ V/m² where it is small.", "The remaining notes are on the crystal's structure and ground state.", "The ground state's Fermi level lies about 0.3 eV above a gap of about 0.7 eV, with 1 electron between them for every 13 atoms, and about 0.3 eV below a gap of about 1.3 eV, with 1 hole between them for every 13 atoms."]}, "run_times": {"this_property": ["r²SCAN+rVV10 single point with electric field gradients (13 atoms, 450 k-points): 86 s on 4 vCPUs (Intel Xeon).", "r²SCAN+rVV10 single point with electric field gradients on a coarser k-mesh as a check (13 atoms, 240 k-points): 89 s on 4 vCPUs (Intel Xeon).", "Together these used 12 vCPU-minutes."]}}